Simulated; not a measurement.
{"formula": "KH3F4", "space_group": "R-3c", "property": "Seebeck coefficient against doping and temperature", "of": {"carriers": "electrons"}, "method": {"name": "Boltzmann equation at a constant relaxation time, on HSE06's bands with spin–orbit coupling, as our own script fitted them to its levels and r²SCAN's", "program": "The DFT code and BoltzTraP2 26.3.1", "known_error": "In our only tests with gaps over 1 eV in r²SCAN, on three oxides and TiCoSb, whose gaps reach 2.2 eV, it fell short of all 14 measured coefficients, typically by a third."}, "notes": ["BoltzTraP2 interpolated the bands from 76 k-points that symmetry leaves distinct, and misses further points near the edges by about 2 meV.", "Each mass is that of one parabolic band with as many electrons and the same conductivity or Seebeck coefficient.", "The values without an axis are for grains of all orientations side by side.", "While one sign of carrier conducts, the coefficient depends on how the relaxation time changes with energy, and not on its length. The second set of values has scattering in proportion to the density of states, which in doped crystals missed measurements by more, nearly always falling short, and sometimes had the wrong sign.", "The highest power factor is sought among the dopings of 10¹⁷ to 10²¹ per cm³ that give the coefficient the carriers' own sign, and leave the Fermi level within 0.5 eV of the gap.", "Doping only moves the Fermi level in the static crystal's bands, which is crude at 10²¹ per cm³. Phonon drag and polarons are left out, and whether the crystal can be so doped or so heated isn't calculated.", "The remaining notes are on the crystal's structure and ground state.", "The gap of a halide in r²SCAN is typically 25 to 35% too narrow, by our tests."], "caution": "Some of these results are doubtful; see the notes after them.", "structure": {"cell": {"a": 7.437, "c": 11.509}, "sites": [["K", "6b", 0, 0, 0], ["H", "18e", 0.1909, 0, 0.25], ["F", "6a", 0, 0, 0.25], ["F", "18e", 0.3226, 0, 0.25]], "relaxed_in": "r²SCAN", "starting_structure": "a measured one from the Crystallography Open Database"}, "values": {"net_doping_per_cm3": [1e+18, 1e+19, 1e+20, 1e+21], "seebeck_coefficient_microvolt_per_K": {"300 K": [-425, -233, -79, null], "600 K": [-515, -318, -139, null], "900 K": [-567, -370, -183, null]}, "seebeck_coefficient_with_scattering_by_density_of_states_microvolt_per_K": {"300 K": [-377, -190, -54, null], "600 K": [-468, -274, -104, null], "900 K": [-521, -324, -142, null]}, "seebeck_coefficient_by_axis_microvolt_per_K": {"a": {"300 K": [-425, -233, -79, null], "600 K": [-515, -318, -139, null], "900 K": [-567, -370, -183, null]}, "c": {"300 K": [-425, -233, -79, null], "600 K": [-514, -318, -139, null], "900 K": [-567, -370, -183, null]}}, "conductivity_over_relaxation_time_1e18_per_ohm_m_s": {"300 K": [0.048, 0.48, 4.7, null], "600 K": [0.047, 0.47, 4.7, null], "900 K": [0.046, 0.46, 4.6, null]}, "conductivity_over_relaxation_time_by_axis_1e18_per_ohm_m_s": {"a": {"300 K": [0.048, 0.48, 4.8, null], "600 K": [0.048, 0.48, 4.7, null], "900 K": [0.047, 0.47, 4.7, null]}, "c": {"300 K": [0.046, 0.46, 4.6, null], "600 K": [0.046, 0.46, 4.5, null], "900 K": [0.045, 0.45, 4.5, null]}}, "fermi_level_above_the_conduction_band_bottom_eV": {"300 K": [-0.06, 0.0, 0.13, null], "600 K": [-0.18, -0.06, 0.11, null], "900 K": [-0.32, -0.13, 0.08, null]}, "conductivity_mass_in_electron_masses": {"300 K": [0.59, 0.59, 0.6, null], "600 K": [0.6, 0.6, 0.61, null], "900 K": [0.61, 0.61, 0.61, null]}, "seebeck_mass_in_electron_masses": {"300 K": [0.59, 0.59, 0.59, null], "600 K": [0.59, 0.59, 0.59, null], "900 K": [0.59, 0.59, 0.59, null]}, "highest_power_factor_over_relaxation_time_1e10_W_per_m_K2_s": {"300 K": 3.2, "600 K": 9.0, "900 K": 16}, "doping_at_that_power_factor_per_cm3": {"300 K": 4e+19, "600 K": 1e+20, "900 K": 2e+20}, "seebeck_coefficient_at_that_power_factor_microvolt_per_K": {"300 K": -131, "600 K": -132, "900 K": -134}, "gap_of_these_bands_eV": 9.98}, "ground_state": {"method": "r²SCAN", "program": "dft", "energy_above_hull_meV_per_atom": 0, "magnetic_order": "none"}, "notes_on_the_results": {"notes": ["The bands are r²SCAN's, corrected by a fit to HSE06's own levels at 65 k-points. Near the edges the fit misses a point that is left out of it by about 10 meV, on average.", "The bands have a gap of 9.98 eV, against a gap of 8.52 eV in r²SCAN with spin–orbit coupling.", "Within 0.3 eV of their bottom, the conduction bands have minima at Γ (one valley). Near the valence band's top the fit misses one of HSE06's own levels by 69 meV.", "A null Seebeck coefficient at one doping is where the Fermi level would lie over 0.5 eV beyond the gap, which wasn't calculated."]}, "run_times": {"this_property": ["r²SCAN+SOC single point with band energies, 5 runs (16 atoms, 50 k-points): from 7 s (bands at 16 k-points) to 14 s (bands at 31 k-points) on 16 vCPUs (AMD EPYC), summing to 46 s.", "Gaussian-process model of a hybrid's correction to the bands, 4 runs: 1 to 2 s each on 4 vCPUs, summing to 7 s.", "HSE06+SOC single point with band energies, 3 runs (16 atoms, 3×3×3 k-mesh, light settings): from 78 s to 1.7 min (both of those: bands at 18 k-points) on 16 vCPUs (AMD EPYC), summing to 4.4 min.", "BoltzTraP2, band interpolation and Boltzmann transport (16 atoms, 19 bands, 76 irreducible k-points): 7 s on 4 vCPUs (AMD EPYC).", "BoltzTraP2, band interpolation and search for valleys (16 atoms, 19 bands, 76 irreducible k-points): 3 s on 4 vCPUs (AMD EPYC).", "Together these used 83 vCPU-minutes."]}}